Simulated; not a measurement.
{"material": "amorphous Hf₉₂Ge₈ oxide", "nominal_atomic_percent": {"Ge": 2.67, "Hf": 30.67, "O": 66.67}, "how_its_cells_were_made": "The learned potential PET-MAD-S 1.6 cooled 6 melts of about 100 atoms (starting temperature 4100 to 4400 K) at 91 to 97 K/ps, with its pressure corrected to DFT's, to 45% of their starting temperature, and then to 300 K in a few ps. VASP, in r²SCAN+rVV10 without spin, then relaxed each glass's atoms and volume at 0 K. Springs kept the hot anions from pairing. So fast a quench leaves more disorder than a real glass has, and the composition may really crystallise or unmix.", "cell": "Number 1 of 6. One cell's values scatter about the glass's.", "atoms_in_the_cell": {"Ge": 3, "Hf": 31, "O": 68}, "structure": {"method": "A learned potential's quench, last relaxed in r²SCAN+rVV10 by our DFT code.", "cubic_cell_side_angstrom": 10.724, "positions_angstrom": {"Ge": [[8.62, 7.82, 10.28], [6.37, 9.35, 10.62], [9.05, 1.68, 9.91]], "Hf": [[2.16, 2.65, 5.55], [6.52, 0.66, 7.53], [0.83, 8.3, 6.3], [3.83, 7.24, 1.22], [1.41, 4.95, 2.29], [8.8, 4.34, 1.18], [8.31, 9.94, 4.48], [10.5, 5.06, 5.44], [6.41, 5.7, 9.69], [4.41, 8.23, 4.52], [3.23, 10.55, 6.39], [5.12, 1.28, 3.96], [7.24, 6.66, 4.0], [1.23, 0.23, 8.96], [2.41, 2.16, 1.32], [6.82, 4.3, 6.34], [6.57, 8.13, 7.03], [2.31, 10.17, 3.24], [3.55, 5.66, 7.61], [5.67, 4.61, 2.06], [9.34, 2.31, 6.66], [3.92, 8.51, 8.82], [0.99, 7.33, 10.31], [10.25, 10.01, 1.17], [10.22, 7.41, 3.07], [3.91, 2.74, 9.0], [6.05, 1.85, 0.54], [0.76, 3.56, 9.26], [9.4, 5.85, 8.38], [4.07, 4.93, 4.63], [10.46, 1.7, 3.51]], "O": [[8.71, 4.04, 5.65], [10.44, 6.6, 6.74], [9.58, 3.36, 10.15], [0.15, 1.85, 8.13], [10.24, 5.56, 1.86], [4.6, 8.96, 6.74], [9.96, 7.93, 0.92], [0.38, 5.56, 9.53], [5.79, 2.58, 2.43], [10.05, 7.79, 9.12], [10.16, 8.68, 4.91], [2.8, 1.77, 7.21], [6.88, 7.64, 0.17], [9.42, 0.91, 5.2], [3.52, 4.85, 2.62], [8.31, 8.23, 3.14], [3.9, 2.84, 4.58], [5.07, 5.83, 0.57], [7.2, 2.3, 6.51], [9.38, 0.05, 2.79], [3.19, 10.35, 8.51], [6.06, 4.64, 4.29], [5.02, 0.91, 6.26], [6.85, 0.4, 3.99], [7.1, 6.37, 6.06], [2.98, 7.04, 9.97], [2.12, 1.84, 9.91], [4.83, 4.52, 9.02], [6.78, 3.97, 0.35], [6.04, 9.56, 8.82], [3.59, 0.94, 2.44], [2.35, 8.86, 5.1], [0.93, 6.08, 4.0], [7.6, 9.86, 6.59], [1.21, 9.4, 10.34], [5.63, 1.65, 9.14], [5.94, 10.66, 0.93], [4.59, 8.71, 0.04], [3.97, 6.63, 5.66], [0.17, 2.94, 5.24], [10.29, 4.16, 7.53], [7.75, 7.31, 8.52], [6.42, 8.43, 4.85], [1.83, 6.75, 1.4], [8.54, 5.89, 10.37], [7.48, 5.45, 2.3], [5.17, 6.74, 3.16], [4.77, 4.37, 6.56], [1.02, 10.03, 7.18], [1.53, 3.01, 3.08], [2.22, 4.67, 5.8], [4.14, 10.28, 4.44], [1.01, 0.73, 1.95], [1.43, 3.84, 0.59], [3.5, 8.61, 2.68], [1.82, 0.75, 4.8], [8.38, 1.29, 8.36], [4.14, 2.75, 0.32], [2.46, 4.15, 8.42], [7.54, 4.73, 8.2], [9.17, 6.11, 4.32], [0.73, 9.03, 2.59], [10.39, 0.65, 10.35], [2.35, 7.47, 7.64], [8.01, 1.6, 0.53], [8.32, 9.61, 10.58], [9.44, 3.0, 2.54], [5.18, 6.91, 8.29]]}}, "density": {"method": "The volume that VASP's r²SCAN+rVV10 gave after the learned potential's quench.", "known_error": "It was 4% from the measured density (root mean square) in 45 oxide glasses and dense films.", "g_per_cm3": 9.21}, "thermal_conductivity": {"method": "Calculated by the harmonic theory of Allen and Feldman, in r²SCAN+rVV10 without spin, by our plane-wave PAW DFT code. That relaxed the cell's atoms again at its volume, to 0.003 eV/Å, and found its force constants by perturbation theory, at 500 eV and Γ. They were interpolated to 4×4×4 wavevectors, with the long-ranged forces of the Born charges. A mode's diffusivity sums its couplings to the others by the heat flux, and we gave that sum's delta function a Gaussian's standard deviation of 1.1 meV, which is four spacings of the lower half of the modes. The modes have Bose–Einstein statistics, and the structure is frozen at every temperature. Anharmonicity, the long free paths of sound waves, any electrons' heat and a film's interfaces are left out.", "known_error": "It usually reads low, and it failed its check on films. For about 55 bulk oxide glasses at room temperature, it gave a median 0.8 of the measured value, and 0.65 to 1.1 for eight in ten. About a quarter of those were measured as diffusivities, which we multiplied by our own heat capacities. For 19 oxide and nitride films the median was 0.8 too, but that range was 0.5 to 1.6, and it predicted the changes between one laboratory's films no better than assuming none. In–Zn and In–Ga–Zn oxides read 0.45 to 0.75, and no oxide of Hf or Zr could be checked. Other temperatures are nearly unchecked, and the cold values can be much lower still, as Si₃N₄'s was at 100 K.", "at_300_k_w_per_m_k": 0.847, "along_x_y_and_z_at_300_k_w_per_m_k": [0.845, 0.879, 0.818], "by_temperature_w_per_m_k": {"100 K": 0.409, "150 K": 0.567, "200 K": 0.691, "250 K": 0.782, "300 K": 0.847, "400 K": 0.93, "500 K": 0.977, "600 K": 1.0}}, "dielectric_response": {"method": "Perturbation theory in r²SCAN+rVV10 by our DFT code, on a shifted 2×2×2 mesh, with the ions' part from the harmonic modes at Γ. One soft mode can dominate that part in a cell.", "known_error": "These weren't themselves checked against measurements. In 356 oxide cells both constants were a median 2% above those of a method in VASP, whose static constant erred by about 25% against measured oxides. That one was 1.6 to 1.8 times too high for five of nine films with much La or Zr, and only 0.4 to 0.6 of the four highest measured constants, those of Nb₂O₅, SrTa₂O₆, LaLuO₃ and a bismuth borate.", "electronic_dielectric_constant": 4.36, "static_dielectric_constant": 19.7, "mean_born_charges_e": {"Ge": 3.86, "Hf": 5.03, "O": -2.46}}, "run_times": ["r²SCAN+rVV10 relaxation, perturbation theory with a field and Allen–Feldman sums in our DFT code (102 atoms): 916 s on 16 vCPUs (AMD EPYC)."]}